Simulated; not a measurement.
{"formula": "Tl3HgZn2F9", "space_group": "P-3m1", "property": "spin–orbit splittings at the band edges", "method": {"name": "r²SCAN with spin–orbit coupling", "program": "dft", "known_error": "In our tests on 11 semiconductors with no atom heavier than tellurium, r²SCAN's split-off energies were typically 5% under the measured ones (in Carrier and Wei, arXiv:cond-mat/0403409), while its gaps are usually too narrow, and its spin splittings have had only one test against measurement (Sakano et al., arXiv:1205.3005)."}, "notes": ["The bands, and so the gap, were made self-consistent with spin–orbit coupling, with no atom moved.", "The crystal has an inversion, which with time reversal keeps every level twofold, so no band's spins are split.", "The remaining notes are on the crystal's structure and ground state.", "Without spin–orbit coupling, the gap in r²SCAN of a halide of Tl or Pb is typically about 10% too narrow.", "With spin–orbit coupling a gap in r²SCAN is usually too narrow, so it needn't be nearer the real one than the gap without."], "structure": {"cell": {"a": 5.97, "c": 7.424}, "sites": [["Tl", "1a", 0, 0, 0], ["Tl", "2d", "1/3", "2/3", 0.3292], ["Hg", "1b", 0, 0, 0.5], ["Zn", "2d", "1/3", "2/3", 0.8486], ["F", "3e", 0.5, 0, 0], ["F", "6i", 0.1761, 0.8239, 0.6874]], "relaxed_in": "r²SCAN", "starting_structure": "a calculated one from the Alexandria database"}, "values": {"r²SCAN_gap_without_the_coupling_eV": 3.59, "r²SCAN_gap_with_the_coupling_eV": 3.48, "valence_top_at": "A", "conduction_bottom_at": "L", "valence_spin_splitting_meV": 0, "valence_spin_splitting_coefficient_α_eV_Å": 0, "conduction_spin_splitting_meV": 0, "conduction_spin_splitting_coefficient_α_eV_Å": 0}, "ground_state": {"method": "r²SCAN", "program": "dft", "energy_above_hull_meV_per_atom": 5, "magnetic_order": "none"}, "notes_on_the_results": {"notes": ["Without the coupling, neither edge is a threefold level that lies clear of the other bands, so no split-off energy is given."]}, "run_times": {"this_property": ["r²SCAN+SOC single point with band energies (15 atoms, 48 k-points, with a search for the band edges over many further k-points): 6 s on 16 vCPUs (AMD EPYC)."]}}